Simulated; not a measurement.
{"material": "PtBi₂ on AlN(0001)", "family": "contacts to nitride semiconductors", "design": {"semiconductor": "AlN", "face": "(0001)", "contact": "PtBi2"}, "name": "PtBi₂ on AlN(0001)", "semiconductor": "AlN", "semiconductor_face": "(0001)", "contact": "PtBi2", "contact_structure": "relaxed from COD 9012345", "contact_space_group": "Pa-3", "spin": "none, so any magnetic order is left out", "terminating_element": null, "segregated_element": null, "method": "Periodic cells of alternating semiconductor and contact, each with two interfaces and its own orientation of the contact, which takes the strain. The learned potential PET-MAD chose each cell's endings and arrangement. Our DFT code then relaxed all but the semiconductor's middle in r²SCAN (PAW, 480 eV). A barrier joins r²SCAN's Fermi level to the bulk's HSE06 band edges through the electrostatic potential in that middle, with spin–orbit coupling in the valence edge. It is the named face's, and the interface energy is the mean of that face's and the opposite one's. The interface energy is against the bulk semiconductor and the strained contact, whose strain energy is the learned potential's, at the chemical potentials given, which are in the middle of any range that is left free, and against the pure element for any added atoms. That with no reservoir has each cell at the potentials that favour it least, of those that the two crystals allow. A relaxation has settled once its forces are under 0.12 eV/Å and the next step promises under 0.03 eV, or once they are under 0.35 eV/Å and two steps have gained under 0.03 eV.", "check_against_measurements": {"summary": "This method failed its comparison with measurements on such contacts. Against published electron barriers of 13 contacts on GaN and AlN, it was 1.16 eV off (root mean square), though studies of n-type and p-type layers differ by more than that among themselves. Within one study, the difference between two contacts was 1.00 eV off, which is worse than the 0.42 eV of predicting none. AlGaN₂, BN, most compounds and interface energies are unchecked. That comparison came before the search was made to favour stoichiometric faces, and a rerun of most of its cases was still worse than predicting none. The calculated gaps of GaN and AlN are 3.15 and 5.61 eV, against a measured 3.43 (Liu et al., MRS Proceedings) and 6.02 (Physical Review B 82, 075208, 2010). So these values are this method's, and aren't known to be a real contact's.", "properties": {}}, "notes": ["with one cell, the barrier is that of the arrangement found, and another search could give a different one", "on this polar face the barrier is rough, as the potential's slope in the semiconductor's middle is followed in a straight line to the face", "every interface is clean and at 0 K; the search lets the outer 3 to 4 Å of each crystal mix, which for a reactive metal can take up most or all of the contact, as that may be only 11 Å thick", "the search is short and can miss the lowest arrangement, and the barriers have no image lowering or band bending", "the k-mesh is shifted to leave out the zone's centre, so states at a band's very edge aren't sampled; a negative barrier means that the Fermi level lies in the band, and its size is rough", "VASP supplied the band edges' small steps from the k-mesh to the true extrema, and the spin–orbit shift", "in choosing the cells, any more or less N than a stoichiometric face has was priced at whichever end of the semiconductor's range of chemical potentials favours it least", "the search could add or remove outer atoms, so the element that meets the contact needn't be the one that usually ends this face"], "electron_barrier_eV": 2.8, "hole_barrier_eV": 2.8, "hse06_band_gap_eV": 5.61, "interface_energy_J_per_m2": 2.32, "interface_energy_with_no_reservoir_J_per_m2": 2.4, "values_are": "means over the cells", "cells_without_a_result": 0, "barrier_standard_error_eV": 0.27, "barrier_standard_error_is": "from the 0.27 eV by which such a contact's cells usually scatter", "chemical_potentials_against_the_elements_eV": {"Al": -1.63, "N": -1.63, "Pt": -0.4, "Bi": -0.2}, "cells": [{"contact_face": "(111)", "contact_strains_percent": [-2.7, -2.7], "area_angstrom2": 75.2, "formula": "Al81Bi24N81Pt14", "electron_barrier_eV": 2.8, "hole_barrier_eV": 2.8, "interface_energy_J_per_m2": 2.32, "rough_electron_barrier_at_the_opposite_face_eV": 3.49, "k_mesh": [4, 4, 1], "largest_force_eV_per_angstrom": 0.082, "relaxation_settled": true, "thickest_mixed_layer_angstrom": 0.0, "contact_atoms": 38, "contact_atoms_over_3.6_angstrom_from_the_semiconductors": 22, "structure_from_the_learned_potential": {"lattice_angstrom": [[9.318, 0.0, 0.0], [-4.659, 8.069, 0.0], [-4.415, 2.487, 35.853]], "species": ["Bi", "Bi", "Bi", "Bi", "Bi", "Bi", "Pt", "Bi", "N", "N", "N", "N", "N", "N", "N", "N", "N", "Al", "Al", "Al", "Al", "Al", "Al", "Al", "Al", "Al", "N", "N", "N", "N", "N", "N", "N", "N", "N", "Al", "Al", "Al", "Al", "Al", "Al", "Al", "Al", "Al", "N", "N", "N", "N", "N", "N", "N", "N", "N", "Al", "Al", "Al", "Al", "Al", "Al", "Al", "Al", "Al", "N", "N", "N", "N", "N", "N", "N", "N", "N", "Al", "Al", "Al", "Al", "Al", "Al", "Al", "Al", "Al", "N", "N", "N", "N", "N", "N", "N", "N", "N", "Al", "Al", "Al", "Al", "Al", "Al", "Al", "Al", "Al", "N", "N", "N", "N", "N", "N", "N", "N", "N", "Al", "Al", "Al", "Al", "Al", "Al", "Al", "Al", "Al", "N", "N", "N", "N", "N", "N", "N", "N", "N", "Al", "Al", "Al", "Al", "Al", "Al", "Al", "Al", "Al", "N", "N", "N", "N", "N", "N", "N", "N", "N", "Al", "Al", "Al", "Al", "Al", "Al", "Al", "Al", "Al", "N", "N", "N", "N", "N", "N", "N", "N", "N", "Al", "Al", "Al", "Al", "Al", "Al", "Al", "Al", "Al", "Pt", "Pt", "Pt", "Pt", "Pt", "Bi", "Bi", "Bi", "Bi", "Bi", "Bi", "Bi", "Bi", "Bi", "Pt", "Pt", "Pt", "Pt", "Bi", "Bi", "Bi", "Bi", "Bi", "Bi", "Bi", "Bi", "Pt", "Pt", "Pt", "Pt"], "cartesian_positions_angstrom": [[2.566, 4.364, -15.608], [1.961, 2.272, -12.51], [-0.163, 5.608, -12.809], [9.081, 0.071, -12.537], [3.081, 5.195, -12.452], [6.12, 4.852, -12.548], [7.712, 2.565, -12.379], [5.33, 1.101, -12.1], [1.577, 2.668, -10.245], [4.639, 8.044, -10.254], [0.007, 5.395, -10.305], [3.095, 5.379, -10.207], [3.124, 0.018, -10.202], [6.205, 5.355, -10.295], [4.691, 2.648, -10.167], [6.164, 0.073, -10.209], [7.775, 2.68, -10.204], [-3.063, 7.178, -9.74], [1.518, 4.47, -9.686], [3.061, 7.197, -9.682], [0.007, 1.788, -9.681], [4.668, 4.443, -9.657], [-1.528, 4.484, -9.706], [3.138, 1.758, -9.616], [-0.037, 7.179, -9.666], [6.244, 1.84, -9.519], [-3.118, 7.159, -7.804], [1.544, 4.476, -7.785], [3.091, 7.176, -7.786], [0.007, 1.788, -7.776], [4.658, 4.484, -7.766], [-1.549, 4.486, -7.79], [3.105, 1.801, -7.721], [0.01, 7.161, -7.754], [6.229, 1.802, -7.669], [3.098, 5.379, -7.186], [-3.104, 5.382, -7.184], [-4.658, 8.059, -7.192], [-1.56, 8.058, -7.2], [1.553, 2.687, -7.165], [-0.002, 5.378, -7.174], [-1.528, 2.702, -7.149], [1.547, 8.061, -7.15], [4.653, 2.696, -7.146], [-0.001, -0.004, -5.286], [-1.542, 2.695, -5.259], [-3.104, 5.378, -5.281], [3.102, -0.006, -5.284], [1.55, 2.691, -5.269], [0.0, 5.376, -5.275], [6.212, -0.006, -5.259], [4.658, 2.694, -5.255], [3.103, 5.379, -5.284], [3.107, 7.17, -4.68], [6.214, 1.794, -4.682], [4.658, 4.486, -4.68], [-3.106, 7.172, -4.686], [0.003, 1.789, -4.678], [-1.552, 4.486, -4.676], [-0.005, 7.171, -4.683], [3.105, 1.788, -4.685], [1.552, 4.482, -4.679], [3.106, 7.173, -2.781], [6.212, 1.793, -2.781], [4.659, 4.483, -2.781], [-3.106, 7.173, -2.781], [0.0, 1.793, -2.781], [-1.553, 4.483, -2.781], [0.0, 7.173, -2.781], [3.106, 1.793, -2.781], [1.553, 4.483, -2.781], [0.0, 0.0, -2.193], [-1.553, 2.69, -2.193], [-3.106, 5.38, -2.193], [3.106, 0.0, -2.193], [1.553, 2.69, -2.193], [0.0, 5.38, -2.193], [6.212, 0.0, -2.193], [4.659, 2.69, -2.193], [3.106, 5.38, -2.193], [0.0, 0.0, -0.294], [-1.553, 2.69, -0.294], [-3.106, 5.38, -0.294], [3.106, 0.0, -0.294], [1.553, 2.69, -0.294], [0.0, 5.38, -0.294], [6.212, 0.0, -0.294], [4.659, 2.69, -0.294], [3.106, 5.38, -0.294], [3.106, 7.173, 0.294], [6.212, 1.793, 0.294], [4.659, 4.483, 0.294], [-3.106, 7.173, 0.294], [0.0, 1.793, 0.294], [-1.553, 4.483, 0.294], [0.0, 7.173, 0.294], [3.106, 1.793, 0.294], [1.553, 4.483, 0.294], [3.106, 7.173, 2.193], [6.212, 1.793, 2.193], [4.659, 4.483, 2.193], [-3.106, 7.173, 2.193], [0.0, 1.793, 2.193], [-1.553, 4.483, 2.193], [0.0, 7.173, 2.193], [3.106, 1.793, 2.193], [1.553, 4.483, 2.193], [0.0, 0.0, 2.781], [-1.553, 2.69, 2.781], [-3.106, 5.38, 2.781], [3.106, 0.0, 2.781], [1.553, 2.69, 2.781], [0.0, 5.38, 2.781], [6.212, 0.0, 2.781], [4.659, 2.69, 2.781], [3.106, 5.38, 2.781], [0.001, 0.0, 4.684], [-1.561, 2.692, 4.687], [-3.102, 5.375, 4.694], [3.112, 0.002, 4.685], [1.555, 2.692, 4.693], [-0.003, 5.382, 4.688], [6.205, 0.003, 4.698], [4.661, 2.689, 4.685], [3.107, 5.372, 4.682], [3.103, 7.166, 5.243], [6.206, 1.8, 5.281], [4.659, 4.476, 5.267], [-3.097, 7.175, 5.252], [-0.008, 1.799, 5.25], [-1.547, 4.48, 5.276], [-0.006, 7.17, 5.279], [3.115, 1.794, 5.267], [1.548, 4.49, 5.265], [3.106, 7.156, 7.14], [-0.015, 1.804, 7.152], [-3.093, 7.182, 7.153], [1.544, 4.5, 7.178], [4.661, 4.474, 7.18], [3.119, 1.798, 7.18], [-1.537, 4.474, 7.201], [-0.008, 7.168, 7.208], [6.202, 1.803, 7.213], [4.654, 8.069, 7.669], [1.552, 2.694, 7.694], [1.569, 8.06, 7.72], [-3.1, 5.387, 7.718], [3.111, 5.373, 7.737], [3.1, 0.015, 7.771], [7.764, 2.684, 7.778], [-0.001, 5.38, 7.793], [4.647, 2.701, 7.812], [9.292, 0.005, 9.552], [1.538, 2.699, 9.578], [-3.081, 5.407, 9.607], [1.613, 8.034, 9.629], [3.116, 5.358, 9.663], [3.092, 0.026, 9.716], [7.762, 2.659, 9.755], [4.634, 2.715, 9.799], [-0.001, 5.386, 9.793], [0.059, 1.754, 10.206], [3.178, 7.132, 10.225], [-3.174, 7.206, 10.239], [1.579, 4.447, 10.256], [0.026, 7.228, 10.251], [6.175, 1.731, 10.279], [-1.598, 4.481, 10.296], [4.714, 4.573, 10.338], [3.004, 1.827, 10.372], [4.978, 6.341, 12.348], [1.063, 0.954, 12.404], [5.465, 0.3, 12.427], [1.939, 3.465, 12.532], [-2.541, 4.4, 12.639], [-1.6, 7.192, 13.135], [2.447, 6.187, 13.287], [7.77, 1.702, 13.082], [4.505, 2.837, 13.264], [-0.148, 4.415, 14.034], [1.748, 1.358, 15.475], [-0.098, 7.625, 16.013], [4.826, 5.717, 15.812], [7.093, 1.638, 16.103], [2.546, 7.052, 16.98], [4.347, 2.505, 16.018], [-2.542, 7.291, 17.396], [0.002, 3.188, 16.46], [2.22, 4.369, 17.461], [4.509, 7.454, 18.985], [3.568, 1.543, 18.566], [-1.717, 4.69, 17.883], [-0.069, 2.314, 20.293], [1.339, 7.699, 19.497], [5.85, 3.351, 20.052], [2.747, 4.343, 20.868], [2.134, 1.743, 21.943], [0.31, 5.121, 19.804], [7.028, 1.506, 21.766], [5.133, 5.792, 21.377]]}, "structure_relaxed_in_r2scan": {"lattice_angstrom": [[9.318, 0.0, 0.0], [-4.659, 8.069, 0.0], [-4.486, 2.726, 35.733]], "species": ["Bi", "Bi", "Bi", "Bi", "Bi", "Bi", "Pt", "Bi", "N", "N", "N", "N", "N", "N", "N", "N", "N", "Al", "Al", "Al", "Al", "Al", "Al", "Al", "Al", "Al", "N", "N", "N", "N", "N", "N", "N", "N", "N", "Al", "Al", "Al", "Al", "Al", "Al", "Al", "Al", "Al", "N", "N", "N", "N", "N", "N", "N", "N", "N", "Al", "Al", "Al", "Al", "Al", "Al", "Al", "Al", "Al", "N", "N", "N", "N", "N", "N", "N", "N", "N", "Al", "Al", "Al", "Al", "Al", "Al", "Al", "Al", "Al", "N", "N", "N", "N", "N", "N", "N", "N", "N", "Al", "Al", "Al", "Al", "Al", "Al", "Al", "Al", "Al", "N", "N", "N", "N", "N", "N", "N", "N", "N", "Al", "Al", "Al", "Al", "Al", "Al", "Al", "Al", "Al", "N", "N", "N", "N", "N", "N", "N", "N", "N", "Al", "Al", "Al", "Al", "Al", "Al", "Al", "Al", "Al", "N", "N", "N", "N", "N", "N", "N", "N", "N", "Al", "Al", "Al", "Al", "Al", "Al", "Al", "Al", "Al", "N", "N", "N", "N", "N", "N", "N", "N", "N", "Al", "Al", "Al", "Al", "Al", "Al", "Al", "Al", "Al", "Pt", "Pt", "Pt", "Pt", "Pt", "Bi", "Bi", "Bi", "Bi", "Bi", "Bi", "Bi", "Bi", "Bi", "Pt", "Pt", "Pt", "Pt", "Bi", "Bi", "Bi", "Bi", "Bi", "Bi", "Bi", "Bi", "Pt", "Pt", "Pt", "Pt"], "cartesian_positions_angstrom": [[2.988, 3.614, -15.764], [1.962, 2.319, -12.424], [-0.117, 5.705, -12.834], [9.159, 0.093, -12.519], [3.109, 5.236, -12.553], [6.165, 4.906, -12.518], [7.603, 2.539, -12.373], [5.31, 1.066, -12.111], [1.582, 2.68, -10.209], [4.638, 8.061, -10.235], [0.007, 5.405, -10.286], [3.098, 5.391, -10.258], [3.113, 0.02, -10.161], [6.208, 5.361, -10.266], [4.688, 2.648, -10.161], [6.153, 0.077, -10.207], [7.785, 2.693, -10.183], [-3.072, 7.183, -9.719], [1.525, 4.492, -9.698], [3.057, 7.2, -9.697], [0.005, 1.8, -9.665], [4.658, 4.446, -9.673], [-1.521, 4.49, -9.697], [3.144, 1.76, -9.599], [-0.043, 7.181, -9.656], [6.249, 1.85, -9.534], [-3.124, 7.161, -7.783], [1.549, 4.483, -7.783], [3.087, 7.179, -7.788], [0.008, 1.792, -7.758], [4.652, 4.49, -7.768], [-1.55, 4.491, -7.773], [3.105, 1.804, -7.704], [0.008, 7.166, -7.738], [6.229, 1.804, -7.672], [3.098, 5.386, -7.187], [-3.108, 5.383, -7.184], [-4.663, 8.062, -7.189], [-1.563, 8.06, -7.196], [1.554, 2.695, -7.165], [0.001, 5.382, -7.174], [-1.531, 2.705, -7.152], [1.546, 8.066, -7.153], [4.655, 2.701, -7.151], [-0.005, -0.002, -5.279], [-1.543, 2.697, -5.257], [-3.107, 5.378, -5.276], [3.101, -0.004, -5.275], [1.549, 2.696, -5.264], [0.001, 5.377, -5.27], [6.212, -0.002, -5.256], [4.658, 2.697, -5.254], [3.103, 5.382, -5.28], [3.105, 7.173, -4.681], [6.215, 1.797, -4.686], [4.657, 4.487, -4.683], [-3.108, 7.172, -4.689], [0.002, 1.792, -4.682], [-1.552, 4.487, -4.68], [-0.005, 7.172, -4.687], [3.104, 1.791, -4.69], [1.552, 4.485, -4.682], [3.106, 7.173, -2.781], [6.212, 1.793, -2.781], [4.659, 4.483, -2.781], [-3.106, 7.173, -2.781], [0.0, 1.793, -2.781], [-1.553, 4.483, -2.781], [0.0, 7.173, -2.781], [3.106, 1.793, -2.781], [1.553, 4.483, -2.781], [0.0, 0.0, -2.193], [-1.553, 2.69, -2.193], [-3.106, 5.38, -2.193], [3.106, 0.0, -2.193], [1.553, 2.69, -2.193], [0.0, 5.38, -2.193], [6.212, 0.0, -2.193], [4.659, 2.69, -2.193], [3.106, 5.38, -2.193], [0.0, 0.0, -0.294], [-1.553, 2.69, -0.294], [-3.106, 5.38, -0.294], [3.106, 0.0, -0.294], [1.553, 2.69, -0.294], [0.0, 5.38, -0.294], [6.212, 0.0, -0.294], [4.659, 2.69, -0.294], [3.106, 5.38, -0.294], [3.106, 7.173, 0.294], [6.212, 1.793, 0.294], [4.659, 4.483, 0.294], [-3.106, 7.173, 0.294], [0.0, 1.793, 0.294], [-1.553, 4.483, 0.294], [0.0, 7.173, 0.294], [3.106, 1.793, 0.294], [1.553, 4.483, 0.294], [3.106, 7.173, 2.193], [6.212, 1.793, 2.193], [4.659, 4.483, 2.193], [-3.106, 7.173, 2.193], [0.0, 1.793, 2.193], [-1.553, 4.483, 2.193], [0.0, 7.173, 2.193], [3.106, 1.793, 2.193], [1.553, 4.483, 2.193], [0.0, 0.0, 2.781], [-1.553, 2.69, 2.781], [-3.106, 5.38, 2.781], [3.106, 0.0, 2.781], [1.553, 2.69, 2.781], [0.0, 5.38, 2.781], [6.212, 0.0, 2.781], [4.659, 2.69, 2.781], [3.106, 5.38, 2.781], [-0.002, -0.003, 4.678], [-1.563, 2.687, 4.682], [-3.104, 5.373, 4.689], [3.107, -0.0, 4.681], [1.551, 2.687, 4.688], [-0.006, 5.378, 4.681], [6.202, 0.001, 4.693], [4.658, 2.685, 4.68], [3.104, 5.37, 4.678], [3.101, 7.163, 5.248], [6.204, 1.798, 5.287], [4.657, 4.472, 5.27], [-3.102, 7.171, 5.26], [-0.011, 1.794, 5.26], [-1.548, 4.474, 5.283], [-0.011, 7.164, 5.282], [3.111, 1.79, 5.274], [1.543, 4.486, 5.268], [3.099, 7.15, 7.134], [-0.021, 1.791, 7.155], [-3.101, 7.172, 7.154], [1.534, 4.488, 7.169], [4.658, 4.466, 7.172], [3.111, 1.791, 7.179], [-1.541, 4.464, 7.194], [-0.019, 7.156, 7.194], [6.195, 1.799, 7.205], [4.646, 8.057, 7.697], [1.543, 2.686, 7.715], [1.554, 8.052, 7.717], [-3.102, 5.374, 7.735], [3.102, 5.361, 7.739], [3.093, 0.005, 7.788], [7.759, 2.676, 7.804], [-0.008, 5.369, 7.818], [4.638, 2.695, 7.828], [9.279, -0.019, 9.569], [1.521, 2.688, 9.583], [-3.076, 5.382, 9.606], [1.588, 8.023, 9.596], [3.102, 5.339, 9.635], [3.087, 0.01, 9.705], [7.755, 2.644, 9.758], [4.621, 2.709, 9.788], [-0.008, 5.368, 9.787], [0.053, 1.729, 10.237], [3.138, 7.114, 10.204], [-3.171, 7.183, 10.27], [1.578, 4.435, 10.278], [0.014, 7.213, 10.275], [6.158, 1.716, 10.28], [-1.603, 4.464, 10.34], [4.697, 4.57, 10.329], [2.992, 1.809, 10.394], [5.084, 6.256, 12.359], [1.155, 0.962, 12.414], [5.496, 0.336, 12.408], [1.975, 3.49, 12.561], [-2.377, 4.342, 12.744], [-1.547, 7.153, 13.135], [2.466, 6.182, 13.053], [7.852, 1.657, 13.101], [4.579, 2.802, 13.363], [-0.069, 4.327, 14.274], [1.642, 1.309, 15.584], [0.038, 7.203, 16.134], [4.76, 6.59, 15.611], [7.187, 1.476, 16.219], [2.597, 7.042, 17.37], [4.388, 1.981, 16.072], [-2.368, 7.366, 17.534], [-0.022, 3.205, 16.948], [2.614, 4.254, 16.857], [4.707, 7.645, 19.124], [3.546, 1.558, 18.754], [-2.46, 4.576, 17.274], [-0.028, 2.604, 19.91], [1.38, 7.96, 19.666], [5.873, 3.674, 20.038], [2.78, 4.622, 20.716], [2.124, 2.025, 21.71], [0.802, 5.204, 18.858], [7.101, 1.749, 21.623], [5.116, 6.134, 21.416]]}}], "notes_on_the_results": {"notes": ["the search could add or remove atoms at the chemical potentials given, as if from a reservoir, and the interface energy includes what that gained; had the two crystals been their only source, with pure elements left over, the same cells would give 2.40 J/m², or less if those elements reacted in turn"]}, "run_times": ["structure search with the learned potential PET-MAD (200 atoms): 872 s on 16 vCPUs (AMD EPYC).", "r²SCAN relaxation in our DFT code (200 atoms): 1,119 s on 16 vCPUs (Intel Xeon).", "r²SCAN single point in our DFT code (200 atoms): 1,926 s on 16 vCPUs (Intel Xeon)."]}